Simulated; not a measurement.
{"pair": "Ge–Bi", "atomic_numbers": [32, 83], "series": ["Short-range repulsion between Ge and another atom", "Short-range repulsion between Bi and another atom"], "about": "The energy of two neutral atoms as they're pushed together, over that of the separate atoms in the same method. It sets how an ion scatters and slows in plasma etching, sputtering and implantation. Each value is that of the lowest electronic state found with the nuclei at rest. A real collision can be too fast to stay in that state, and can eject electrons, and in a solid the neighbours change the last few eV.", "method": "All-electron calculations in PySCF, spin-unrestricted, with scalar relativity (spin-free X2C), Gaussian nuclei, density fitting and no spin–orbit coupling. The basis is Dyall's uncontracted all-electron triple-zeta one, to which we added even-tempered diffuse functions, and d and f functions in its gaps. It has no counterpoise correction. Of the functionals, r²SCAN is the main one, and only ωB97M-V has a term for dispersion.", "search": "At each distance r²SCAN searched the spins and the numbers of filled σ, π, δ and φ orbitals, in the like double-zeta basis, with real orbitals and the symmetry C2v. It moved one electron at a time, tried the neighbouring distances' configurations and orbitals, and tried opposite spins on the two atoms. The other methods ranked up to twelve of its configurations within 2 eV of its lowest, in that basis. Its own lowest few and each of theirs were then run in the triple-zeta basis, where each method gives its lowest. They all start from r²SCAN's orbitals, so they can miss a state that it puts higher or lacks, as where Hartree–Fock would part the two spins further, or slide into another of the same symmetry. No solution's stability was tested, so one may be a saddle point, and too high. For each free atom, up to eight within 2 eV were run in every method. A d-block atom was also run from every high-spin filling of its s and d orbitals, and of their hybrids. Under about 100 eV, Hartree–Fock then made a like search of its own for the pair, and gives the lower of its two results. MP2 and CCSD(T) weren't run on that search's states.", "correlated_methods": "CCSD(T) is unrestricted MP2 in the triple-zeta basis, plus the difference between CCSD(T) and MP2 in the double-zeta one, without its highest empty orbitals. For the pair it's the lowest over the configurations that are lowest in r²SCAN, ωB97M-V or MP2. A run with an amplitude over 0.6 has broken down, and isn't counted, for the pair or for an atom. CCSD(T) also needs the same Hartree–Fock determinant in both bases. So under 100 eV it isn't given where a jump in the difference between their MP2 correlation energies suggests otherwise, as at about 0.2% of points. MP2 and CCSD(T) correlate the outer 29 of the 115 electrons, and are given only at distances where a gap still lies between those and the rest. In MP2 tests of four heavy pairs that freeze shallow shells, that raised the repulsion by up to 4% at 20 to 110 eV, and by up to 16% at a few eV.", "formulas": "ZBL, Kr–C and Molière aren't calculations of this pair. They're the general screened Coulomb formulas that simulators of sputtering and implantation use, with the last two on Firsov's screening length, as in SDTrimSP's manual (Mutzke et al., report IPP 2019-02).", "numerical_checks": "A sample of 89 pairs was searched again, about twice as widely. Atoms with open d shells are the hardest to search, and there is one such atom in 39 of those pairs, and two in 14. Of the sample's 1845 distances, the second search was over 0.05 eV lower at 5 (at worst by 0.08 eV, for Mg–La at 2.2 Å, or 4% of its energy of 2.11 eV), and the first at 4 (at worst by 0.12 eV, for Br–Zr at 2 Å, or 7.1% of its energy of -1.67 eV). At 24 test geometries of 12 pairs, a much finer grid, exact integrals on the same density, and dropping fewer nearly dependent functions each moved r²SCAN's repulsion by at most 0.004 eV, and at most 0.7%.", "lab_check": "This sort of pair hasn't been checked against measurements, which we have only for pairs of noble gases. Pairs of noble gases missed our check against 26 curves of 14 pairs, which were fitted to the scattering of fast beams between 1954 and 1974, and mostly come from one review (Leonas, Sov. Phys. Usp. 15, 266 (1973)). At the middles of those curves, from 0.4 to 78 eV, r²SCAN's closest approach is off by a mean 5.4% (the mark was 5%, the signed mean is +3.7% and the worst 13%), CCSD(T)'s by 5.4% and the ZBL formula's by 9.7%. In its changes between pairs, of a mean 0.61 Å, r²SCAN is off by 21% (the mark was a third), with the right sign in 219 of the 222 over 0.1 Å.", "doubts": ["All the methods lack spin–orbit coupling, which is strong in Bi. In rough tests of six pairs with W, Pt, Pb or Bi (smeared r²SCAN without spin, in the double-zeta basis), it raised the repulsion by 8 to 48% at 2 to 5 eV, and moved it by up to 5% near 35 eV, and by at most 0.6% over 200 eV. So the last few eV are probably too low, and the free atom's spin needn't be the real one's."], "free_atoms_in_r²SCAN": {"Ge": {"spin": 2, "highest_filled_level_eV": -4.69}, "Bi": {"spin": 3, "highest_filled_level_eV": -5.56}}, "energies_eV": [{"distance_Å": 0.35, "r²SCAN": 9171.3, "LDA": 9148.4, "PBE0": 9165.4, "ωB97M-V": 9170.2, "Hartree–Fock": 9182.4, "ZBL": 9959.0, "Kr–C": 8939.1, "Molière": 10197.2}, {"distance_Å": 0.4, "r²SCAN": 6339.2, "LDA": 6320.5, "PBE0": 6334.7, "ωB97M-V": 6338.7, "Hartree–Fock": 6348.6, "ZBL": 6855.5, "Kr–C": 6094.2, "Molière": 7272.3}, {"distance_Å": 0.45, "r²SCAN": 4485.0, "LDA": 4469.1, "PBE0": 4481.7, "ωB97M-V": 4485.4, "Hartree–Fock": 4495.0, "ZBL": 4852.8, "Kr–C": 4267.5, "Molière": 5295.7}, {"distance_Å": 0.5, "r²SCAN": 3201.9, "LDA": 3188.6, "PBE0": 3199.0, "ωB97M-V": 3202.2, "Hartree–Fock": 3208.8, "ZBL": 3513.8, "Kr–C": 3055.3, "Molière": 3915.9}, {"distance_Å": 0.6, "r²SCAN": 1707.8, "LDA": 1698.8, "PBE0": 1706.1, "ωB97M-V": 1708.3, "Hartree–Fock": 1712.0, "ZBL": 1941.7, "Kr–C": 1650.8, "Molière": 2212.2}, {"distance_Å": 0.7, "r²SCAN": 984.2, "LDA": 976.7, "PBE0": 983.2, "ωB97M-V": 984.7, "Hartree–Fock": 989.4, "ZBL": 1131.0, "Kr–C": 940.7, "Molière": 1288.3}, {"distance_Å": 0.8, "r²SCAN": 594.2, "LDA": 588.1, "PBE0": 593.7, "ωB97M-V": 594.8, "Hartree–Fock": 600.2, "MP2": 595.5, "CCSD(T)": 596.5, "ZBL": 685.2, "Kr–C": 556.8, "Molière": 766.5}, {"distance_Å": 0.9, "r²SCAN": 364.2, "LDA": 359.2, "PBE0": 363.9, "ωB97M-V": 364.8, "Hartree–Fock": 369.6, "MP2": 364.5, "CCSD(T)": 365.6, "ZBL": 428.3, "Kr–C": 338.8, "Molière": 463.4}, {"distance_Å": 1.0, "r²SCAN": 225.3, "LDA": 221.3, "PBE0": 225.2, "ωB97M-V": 225.9, "Hartree–Fock": 229.8, "MP2": 225.1, "CCSD(T)": 226.0, "ZBL": 274.8, "Kr–C": 210.4, "Molière": 283.6}, {"distance_Å": 1.1, "r²SCAN": 141.3, "LDA": 138.0, "PBE0": 141.4, "ωB97M-V": 141.8, "Hartree–Fock": 145.3, "MP2": 140.9, "CCSD(T)": 141.7, "ZBL": 180.4, "Kr–C": 132.6, "Molière": 175.4}, {"distance_Å": 1.2, "r²SCAN": 89.96, "LDA": 87.16, "PBE0": 90.04, "ωB97M-V": 90.39, "Hartree–Fock": 93.51, "MP2": 89.43, "CCSD(T)": 90.19, "ZBL": 120.9, "Kr–C": 84.59, "Molière": 109.3}, {"distance_Å": 1.3, "r²SCAN": 57.76, "LDA": 55.32, "PBE0": 57.88, "ωB97M-V": 58.14, "Hartree–Fock": 61.12, "MP2": 57.26, "CCSD(T)": 57.96, "ZBL": 82.49, "Kr–C": 54.43, "Molière": 68.65}, {"distance_Å": 1.4, "r²SCAN": 37.09, "LDA": 34.89, "PBE0": 37.21, "ωB97M-V": 37.41, "Hartree–Fock": 40.33, "MP2": 36.64, "CCSD(T)": 37.28, "ZBL": 57.27, "Kr–C": 35.28, "Molière": 43.36}, {"distance_Å": 1.5, "r²SCAN": 23.51, "LDA": 21.52, "PBE0": 23.63, "ωB97M-V": 23.8, "Hartree–Fock": 26.65, "MP2": 23.13, "CCSD(T)": 23.71, "ZBL": 40.37, "Kr–C": 23.01, "Molière": 27.52}, {"distance_Å": 1.6, "r²SCAN": 14.47, "LDA": 12.64, "PBE0": 14.58, "ωB97M-V": 14.72, "Hartree–Fock": 17.51, "MP2": 14.15, "CCSD(T)": 14.67, "ZBL": 28.86, "Kr–C": 15.08, "Molière": 17.55}, {"distance_Å": 1.8, "r²SCAN": 4.332, "LDA": 2.76, "PBE0": 4.426, "ωB97M-V": 4.55, "Hartree–Fock": 7.18, "MP2": 4.119, "CCSD(T)": 4.521, "ZBL": 15.28, "Kr–C": 6.555, "Molière": 7.217}, {"distance_Å": 2.0, "r²SCAN": -0.113, "LDA": -1.506, "PBE0": -0.031, "ωB97M-V": 0.11, "Hartree–Fock": 2.594, "MP2": -0.232, "CCSD(T)": 0.051, "ZBL": 8.414, "Kr–C": 2.887, "Molière": 3.005}, {"distance_Å": 2.2, "r²SCAN": -1.813, "LDA": -3.096, "PBE0": -1.734, "ωB97M-V": -1.555, "Hartree–Fock": 0.712, "MP2": -1.9, "CCSD(T)": -1.698, "ZBL": 4.772, "Kr–C": 1.284, "Molière": 1.264}], "closest_approach": {"about": "The turning point of a head-on collision with that energy in the centre-of-mass frame, by interpolating each method's energies.", "values": [{"energy_eV": 1, "distance_Å": {"r²SCAN": 1.929, "LDA": 1.863, "PBE0": 1.934, "ωB97M-V": 1.941, "Hartree–Fock": 2.152, "MP2": 1.922, "CCSD(T)": 1.939, "ZBL": 2.79, "Kr–C": 2.262, "Molière": 2.254}, "formulas'_errors_in_%_of_r²SCAN's_distance": {"ZBL": 44.6, "Kr–C": 17.3, "Molière": 16.8}, "of_the_methods_but_Hartree–Fock": {"spread_in_%_of_r²SCAN's_distance": 4.1, "against_ZBL": "all stop the atoms closer together"}}, {"energy_eV": 3, "distance_Å": {"r²SCAN": 1.844, "LDA": 1.792, "PBE0": 1.847, "ωB97M-V": 1.852, "Hartree–Fock": 1.974, "MP2": 1.837, "CCSD(T)": 1.851, "ZBL": 2.37, "Kr–C": 1.991, "Molière": 2.0}, "formulas'_errors_in_%_of_r²SCAN's_distance": {"ZBL": 28.5, "Kr–C": 8.0, "Molière": 8.5}, "of_the_methods_but_Hartree–Fock": {"spread_in_%_of_r²SCAN's_distance": 3.2, "against_ZBL": "all stop the atoms closer together"}}, {"energy_eV": 10, "distance_Å": {"r²SCAN": 1.669, "LDA": 1.639, "PBE0": 1.671, "ωB97M-V": 1.673, "Hartree–Fock": 1.728, "MP2": 1.664, "CCSD(T)": 1.673, "ZBL": 1.941, "Kr–C": 1.698, "Molière": 1.726}, "formulas'_errors_in_%_of_r²SCAN's_distance": {"ZBL": 16.3, "Kr–C": 1.7, "Molière": 3.4}, "of_the_methods_but_Hartree–Fock": {"spread_in_%_of_r²SCAN's_distance": 2.0, "against_ZBL": "all stop the atoms closer together"}}, {"energy_eV": 30, "distance_Å": {"r²SCAN": 1.447, "LDA": 1.432, "PBE0": 1.448, "ωB97M-V": 1.449, "Hartree–Fock": 1.472, "MP2": 1.444, "CCSD(T)": 1.448, "ZBL": 1.588, "Kr–C": 1.438, "Molière": 1.481}, "formulas'_errors_in_%_of_r²SCAN's_distance": {"ZBL": 9.8, "Kr–C": -0.6, "Molière": 2.3}, "of_the_methods_but_Hartree–Fock": {"spread_in_%_of_r²SCAN's_distance": 1.2, "against_ZBL": "all stop the atoms closer together"}}, {"energy_eV": 100, "distance_Å": {"r²SCAN": 1.176, "LDA": 1.17, "PBE0": 1.177, "ωB97M-V": 1.177, "Hartree–Fock": 1.185, "MP2": 1.175, "CCSD(T)": 1.177, "ZBL": 1.249, "Kr–C": 1.163, "Molière": 1.219}, "formulas'_errors_in_%_of_r²SCAN's_distance": {"ZBL": 6.2, "Kr–C": -1.2, "Molière": 3.6}, "of_the_methods_but_Hartree–Fock": {"spread_in_%_of_r²SCAN's_distance": 0.6, "against_ZBL": "all stop the atoms closer together"}}, {"energy_eV": 300, "distance_Å": {"r²SCAN": 0.94, "LDA": 0.937, "PBE0": 0.94, "ωB97M-V": 0.941, "Hartree–Fock": 0.944, "MP2": 0.94, "CCSD(T)": 0.941, "ZBL": 0.98, "Kr–C": 0.925, "Molière": 0.988}, "formulas'_errors_in_%_of_r²SCAN's_distance": {"ZBL": 4.2, "Kr–C": -1.6, "Molière": 5.1}, "of_the_methods_but_Hartree–Fock": {"spread_in_%_of_r²SCAN's_distance": 0.4, "against_ZBL": "all stop the atoms closer together"}}, {"energy_eV": 1000, "distance_Å": {"r²SCAN": 0.697, "LDA": 0.696, "PBE0": 0.697, "ωB97M-V": 0.697, "Hartree–Fock": 0.698, "ZBL": 0.724, "Kr–C": 0.689, "Molière": 0.748}, "formulas'_errors_in_%_of_r²SCAN's_distance": {"ZBL": 3.9, "Kr–C": -1.2, "Molière": 7.4}, "of_the_methods_but_Hartree–Fock": {"spread_in_%_of_r²SCAN's_distance": 0.2, "against_ZBL": "all stop the atoms closer together"}}, {"energy_eV": 3000, "distance_Å": {"r²SCAN": 0.51, "LDA": 0.509, "PBE0": 0.51, "ωB97M-V": 0.51, "Hartree–Fock": 0.51, "ZBL": 0.526, "Kr–C": 0.503, "Molière": 0.546}, "formulas'_errors_in_%_of_r²SCAN's_distance": {"ZBL": 3.1, "Kr–C": -1.4, "Molière": 7.1}, "of_the_methods_but_Hartree–Fock": {"spread_in_%_of_r²SCAN's_distance": 0.1, "against_ZBL": "all stop the atoms closer together"}}]}, "momentum_transfer_cross_section": {"about": "The classical scattering integral of 1 − cos θ over the impact area, at that energy in the centre-of-mass frame, by our own quadrature. A calculated curve counts only where it's positive, so the pair's attraction is left out. The nuclear stopping is the energy that the moving atom loses to one at rest, integrated over the impact area, and so is that area times half its loss in a head-on collision. It's for the elements' mean masses, and leaves out electronic stopping.", "values": [{"energy_eV": 100, "area_Å²": {"r²SCAN": 4.98, "LDA": 4.92, "PBE0": 4.99, "ωB97M-V": 4.99, "MP2": 4.97, "CCSD(T)": 4.99, "ZBL": 5.65, "Kr–C": 4.83, "Molière": 5.24}, "formulas'_errors_in_%_of_r²SCAN's_area": {"ZBL": 13.3, "Kr–C": -3.2, "Molière": 5.1}, "nuclear_stopping": {"Ge on Bi": {"energy_in_the_laboratory_eV": 135, "eV_Å²": {"r²SCAN": 257.0, "ZBL": 291.0}}, "Bi on Ge": {"energy_in_the_laboratory_eV": 388, "eV_Å²": {"r²SCAN": 740.0, "ZBL": 838.0}}}}, {"energy_eV": 300, "area_Å²": {"r²SCAN": 3.24, "LDA": 3.22, "PBE0": 3.24, "ωB97M-V": 3.25, "MP2": 3.24, "CCSD(T)": 3.25, "ZBL": 3.54, "Kr–C": 3.14, "Molière": 3.53}, "formulas'_errors_in_%_of_r²SCAN's_area": {"ZBL": 9.2, "Kr–C": -3.2, "Molière": 8.9}, "nuclear_stopping": {"Ge on Bi": {"energy_in_the_laboratory_eV": 404, "eV_Å²": {"r²SCAN": 502.0, "ZBL": 548.0}}, "Bi on Ge": {"energy_in_the_laboratory_eV": 1163, "eV_Å²": {"r²SCAN": 1440.0, "ZBL": 1580.0}}}}, {"energy_eV": 1000, "area_Å²": {"r²SCAN": 1.86, "LDA": 1.85, "PBE0": 1.86, "ωB97M-V": 1.86, "ZBL": 2.0, "Kr–C": 1.8, "Molière": 2.11}, "formulas'_errors_in_%_of_r²SCAN's_area": {"ZBL": 7.2, "Kr–C": -3.1, "Molière": 13.2}, "nuclear_stopping": {"Ge on Bi": {"energy_in_the_laboratory_eV": 1348, "eV_Å²": {"r²SCAN": 960.0, "ZBL": 1030.0}}, "Bi on Ge": {"energy_in_the_laboratory_eV": 3877, "eV_Å²": {"r²SCAN": 2760.0, "ZBL": 2960.0}}}}, {"energy_eV": 3000, "area_Å²": {"r²SCAN": 1.02, "LDA": 1.02, "PBE0": 1.02, "ωB97M-V": 1.02, "ZBL": 1.09, "Kr–C": 0.997, "Molière": 1.18}, "formulas'_errors_in_%_of_r²SCAN's_area": {"ZBL": 7.2, "Kr–C": -2.3, "Molière": 16.0}, "nuclear_stopping": {"Ge on Bi": {"energy_in_the_laboratory_eV": 4043, "eV_Å²": {"r²SCAN": 1580.0, "ZBL": 1690.0}}, "Bi on Ge": {"energy_in_the_laboratory_eV": 11632, "eV_Å²": {"r²SCAN": 4540.0, "ZBL": 4870.0}}}}]}, "electronic_states": {"about": "In r²SCAN. The screening is the energy as a share of the bare nuclei's repulsion. The spin is the excess of electrons with one spin over those with the other, or 2S. Where S² is well over S(S + 1), the determinant mixes several spin states, and its spin needn't be the true ground state's. Other methods' spins are given where their lowest configuration's differs. A dipole is positive if the second atom's end is. The next configuration's energy is over the lowest's, and is given only where one that was run lies within 1 eV. It has to differ in its numbers of σ, π, δ or φ electrons, or of doubly filled orbitals.", "values": [{"distance_Å": 0.35, "screening": 0.0839, "electrons": "40 σ, 47 π, 20 δ, 8 φ", "spin": 1, "S²": 0.76, "highest_filled_level_eV": -3.81, "dipole_D": -2.52, "next_configuration_eV": 0.49, "starts_tried": 20}, {"distance_Å": 0.4, "screening": 0.0663, "electrons": "40 σ, 48 π, 21 δ, 6 φ", "spin": 3, "S²": 3.76, "highest_filled_level_eV": -3.55, "dipole_D": -2.62, "next_configuration_eV": 0.92, "starts_tried": 24}, {"distance_Å": 0.45, "screening": 0.0528, "electrons": "41 σ, 48 π, 21 δ, 5 φ", "spin": 3, "S²": 3.76, "highest_filled_level_eV": -2.83, "dipole_D": -0.52, "starts_tried": 22}, {"distance_Å": 0.5, "screening": 0.0419, "electrons": "41 σ, 48 π, 22 δ, 4 φ", "spin": 3, "S²": 3.76, "highest_filled_level_eV": -2.7, "dipole_D": 2.95, "next_configuration_eV": 0.32, "starts_tried": 25}, {"distance_Å": 0.6, "screening": 0.0268, "electrons": "42 σ, 48 π, 21 δ, 4 φ", "spin": 3, "S²": 3.76, "highest_filled_level_eV": -2.56, "dipole_D": 1.37, "spin_in_other_methods": {"LDA": 1, "ωB97M-V": 1}, "next_configuration_eV": 0.04, "starts_tried": 23}, {"distance_Å": 0.7, "screening": 0.018, "electrons": "43 σ, 48 π, 20 δ, 4 φ", "spin": 1, "S²": 0.8, "highest_filled_level_eV": -2.8, "dipole_D": 0.68, "next_configuration_eV": 0.53, "starts_tried": 16}, {"distance_Å": 0.8, "screening": 0.0124, "electrons": "43 σ, 48 π, 20 δ, 4 φ", "spin": 1, "S²": 0.76, "highest_filled_level_eV": -2.17, "dipole_D": -0.5, "starts_tried": 9}, {"distance_Å": 0.9, "screening": 0.00857, "electrons": "43 σ, 48 π, 20 δ, 4 φ", "spin": 1, "S²": 0.75, "highest_filled_level_eV": -2.25, "dipole_D": -0.22, "starts_tried": 8}, {"distance_Å": 1.0, "screening": 0.00589, "electrons": "43 σ, 48 π, 20 δ, 4 φ", "spin": 1, "S²": 0.75, "highest_filled_level_eV": -2.57, "dipole_D": 0.02, "starts_tried": 8}, {"distance_Å": 1.1, "screening": 0.00407, "electrons": "43 σ, 48 π, 20 δ, 4 φ", "spin": 1, "S²": 0.75, "highest_filled_level_eV": -3.01, "dipole_D": 0.28, "starts_tried": 6}, {"distance_Å": 1.2, "screening": 0.00282, "electrons": "43 σ, 48 π, 20 δ, 4 φ", "spin": 1, "S²": 0.75, "highest_filled_level_eV": -3.48, "dipole_D": 0.41, "starts_tried": 8}, {"distance_Å": 1.3, "screening": 0.00196, "electrons": "43 σ, 48 π, 20 δ, 4 φ", "spin": 1, "S²": 0.75, "highest_filled_level_eV": -3.94, "dipole_D": 0.46, "starts_tried": 8}, {"distance_Å": 1.4, "screening": 0.00136, "electrons": "43 σ, 48 π, 20 δ, 4 φ", "spin": 1, "S²": 0.76, "highest_filled_level_eV": -4.36, "dipole_D": 0.46, "starts_tried": 8}, {"distance_Å": 1.5, "screening": 0.000922, "electrons": "43 σ, 48 π, 20 δ, 4 φ", "spin": 1, "S²": 0.76, "highest_filled_level_eV": -4.75, "dipole_D": 0.44, "starts_tried": 10}, {"distance_Å": 1.6, "screening": 0.000605, "electrons": "43 σ, 48 π, 20 δ, 4 φ", "spin": 1, "S²": 0.76, "highest_filled_level_eV": -5.11, "dipole_D": 0.41, "starts_tried": 10}, {"distance_Å": 1.8, "screening": 0.000204, "electrons": "43 σ, 48 π, 20 δ, 4 φ", "spin": 1, "S²": 0.76, "highest_filled_level_eV": -5.71, "dipole_D": 0.36, "starts_tried": 8}, {"distance_Å": 2.0, "screening": -5.91e-06, "electrons": "43 σ, 48 π, 20 δ, 4 φ", "spin": 1, "S²": 0.76, "highest_filled_level_eV": -6.01, "dipole_D": 0.3, "next_configuration_eV": 0.97, "starts_tried": 12}, {"distance_Å": 2.2, "screening": -0.000104, "electrons": "43 σ, 48 π, 20 δ, 4 φ", "spin": 1, "S²": 0.76, "highest_filled_level_eV": -5.67, "dipole_D": 0.2, "next_configuration_eV": 0.32, "starts_tried": 26}]}, "convergence_with_the_basis": [{"distance_Å": 0.5, "r²SCAN_eV": {"double_zeta": 3240.4, "triple_zeta": 3201.9, "quadruple_zeta": 3197.4}, "triple_over_quadruple_in_%": 0.1}, {"distance_Å": 0.9, "r²SCAN_eV": {"double_zeta": 368.6, "triple_zeta": 364.2, "quadruple_zeta": 362.8}, "triple_over_quadruple_in_%": 0.4}, {"distance_Å": 1.4, "r²SCAN_eV": {"double_zeta": 37.5, "triple_zeta": 37.09, "quadruple_zeta": 36.89}, "triple_over_quadruple_in_%": 0.5}, {"distance_Å": 1.8, "r²SCAN_eV": {"double_zeta": 4.445, "triple_zeta": 4.332, "quadruple_zeta": 4.277}, "triple_over_quadruple_in_%": 1.3}], "against_VASP": {"about": "How close VASP's PAW files can come. These are other runs than those above: r²SCAN without spin and with Fermi smearing of 0.3 eV, for the pair and its atoms, so that both codes treat spin and occupations alike. The values are free energies. VASP had its PBE-made files, a cubic box of 11 Å and the stated cutoff. Its error is against PySCF with all electrons, and includes those of its frozen cores, its overlapping spheres, its cutoff and its box, and that of PySCF's basis. The box's reached 3.5% in tests with Cs, at 3 eV. VASP's error is given as a percentage only where the all-electron repulsion is over 3 eV. A null is a run that didn't converge or finish, as VASP's may not where its spheres overlap far.", "values": [{"distance_Å": 1.1, "all_electrons_eV": 140.4, "VASP_eV": {"Ge and Bi at 400 eV": 86.01, "Ge_d and Bi_d at 400 eV": 97.1, "Ge_sv_GW and Bi_sv_GW at 900 eV": 167.0}, "error_in_%": {"Ge and Bi at 400 eV": -38.8, "Ge_d and Bi_d at 400 eV": -30.9, "Ge_sv_GW and Bi_sv_GW at 900 eV": 18.9}}, {"distance_Å": 1.2, "all_electrons_eV": 89.07, "VASP_eV": {"Ge and Bi at 400 eV": 64.72, "Ge_d and Bi_d at 400 eV": 67.53, "Ge_sv_GW and Bi_sv_GW at 900 eV": 99.62}, "error_in_%": {"Ge and Bi at 400 eV": -27.3, "Ge_d and Bi_d at 400 eV": -24.2, "Ge_sv_GW and Bi_sv_GW at 900 eV": 11.8}}, {"distance_Å": 1.3, "all_electrons_eV": 56.88, "VASP_eV": {"Ge and Bi at 400 eV": 47.29, "Ge_d and Bi_d at 400 eV": 47.8, "Ge_sv_GW and Bi_sv_GW at 900 eV": 60.94}, "error_in_%": {"Ge and Bi at 400 eV": -16.9, "Ge_d and Bi_d at 400 eV": -16.0, "Ge_sv_GW and Bi_sv_GW at 900 eV": 7.1}}, {"distance_Å": 1.4, "all_electrons_eV": 36.21, "VASP_eV": {"Ge and Bi at 400 eV": 33.27, "Ge_d and Bi_d at 400 eV": 33.24, "Ge_sv_GW and Bi_sv_GW at 900 eV": 37.81}, "error_in_%": {"Ge and Bi at 400 eV": -8.1, "Ge_d and Bi_d at 400 eV": -8.2, "Ge_sv_GW and Bi_sv_GW at 900 eV": 4.4}}, {"distance_Å": 1.5, "all_electrons_eV": 22.64, "VASP_eV": {"Ge and Bi at 400 eV": 22.27, "Ge_d and Bi_d at 400 eV": 22.17, "Ge_sv_GW and Bi_sv_GW at 900 eV": 23.27}, "error_in_%": {"Ge and Bi at 400 eV": -1.7, "Ge_d and Bi_d at 400 eV": -2.1, "Ge_sv_GW and Bi_sv_GW at 900 eV": 2.8}}, {"distance_Å": 1.6, "all_electrons_eV": 13.61, "VASP_eV": {"Ge and Bi at 400 eV": 13.94, "Ge_d and Bi_d at 400 eV": 13.94, "Ge_sv_GW and Bi_sv_GW at 900 eV": 13.89}, "error_in_%": {"Ge and Bi at 400 eV": 2.4, "Ge_d and Bi_d at 400 eV": 2.5, "Ge_sv_GW and Bi_sv_GW at 900 eV": 2.1}}, {"distance_Å": 1.8, "all_electrons_eV": 3.47, "VASP_eV": {"Ge and Bi at 400 eV": 3.679, "Ge_d and Bi_d at 400 eV": 3.766, "Ge_sv_GW and Bi_sv_GW at 900 eV": 3.583}, "error_in_%": {"Ge and Bi at 400 eV": 6.0, "Ge_d and Bi_d at 400 eV": 8.5, "Ge_sv_GW and Bi_sv_GW at 900 eV": 3.3}}, {"distance_Å": 2.0, "all_electrons_eV": -1.046, "VASP_eV": {"Ge and Bi at 400 eV": -0.988, "Ge_d and Bi_d at 400 eV": -1.0, "Ge_sv_GW and Bi_sv_GW at 900 eV": -1.001}}, {"distance_Å": 2.2, "all_electrons_eV": -2.957, "VASP_eV": {"Ge and Bi at 400 eV": -2.922, "Ge_d and Bi_d at 400 eV": -2.95, "Ge_sv_GW and Bi_sv_GW at 900 eV": -2.936}}, {"distance_Å": 2.4, "all_electrons_eV": -3.598, "VASP_eV": {"Ge and Bi at 400 eV": -3.579, "Ge_d and Bi_d at 400 eV": -3.594, "Ge_sv_GW and Bi_sv_GW at 900 eV": -3.593}}]}, "run_times": ["a free atom's levels in PySCF, in r²SCAN and then Hartree–Fock, to choose its frozen core, 2 runs (1 atoms): 3 to 11 s each on 16 vCPUs (AMD EPYC, Intel Xeon).", "all-electron runs of a free atom in PySCF: a search of its configurations in r²SCAN, and then LDA, PBE0, ωB97M-V, Hartree–Fock, MP2 and CCSD(T), 2 runs (1 atoms): 18 to 89 s each on 16 vCPUs (AMD EPYC).", "all-electron runs of the pair at each distance in PySCF: a search of its configurations in r²SCAN, and then LDA, PBE0, ωB97M-V, Hartree–Fock, MP2 and CCSD(T) (2 atoms): 5,326 s on 32 vCPUs (AMD EPYC).", "a search of the pair's configurations, in all-electron Hartree–Fock in PySCF (2 atoms): 1,364 s on 32 vCPUs (AMD EPYC).", "all-electron r²SCAN single points without spin in PySCF, of the pair and its atoms (2 atoms): 147 s on 16 vCPUs (AMD EPYC)."]}